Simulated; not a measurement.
{"formula": "C4H9NO3", "space_group": "P2_12_12_1", "property": "electric field gradients and quadrupole couplings", "method": {"name": "r²SCAN+rVV10", "program": "dft", "known_error": "In our tests on 74 crystals, 83 quadrupole couplings of various elements lay typically 10% from the measured ones, and within 25% four times in five, though small ones can be far off."}, "notes": ["The gradients are for atoms at rest. Vzz is the tensor's principal value of largest size. A coupling is the size of eQVzz/h, for the isotope's tabulated quadrupole moment Q (Stone, IAEA, INDC(NDS)-0833, 2021). A site's number counts its element's sites in the structure's order.", "Our tests had no ²H, and no ¹⁴N in a molecule. Where water or a CH₃, NH₃ or NH₄ group turns, a measured coupling is an average, and can be far smaller.", "The remaining notes are on the crystal's structure and ground state.", "In a crystal of molecules, the gap in r²SCAN+rVV10 was typically 35 to 45% narrower than by G₀W₀ in our tests."], "caution": "Some of these results are doubtful; see the notes after them.", "values": {"sites": {"C1": {"Vzz_1e21_V_per_m2": 3.81, "asymmetry": 0.29}, "C2": {"Vzz_1e21_V_per_m2": 3.85, "asymmetry": 0.27}, "C3": {"Vzz_1e21_V_per_m2": 3.31, "asymmetry": 0.28}, "C4": {"Vzz_1e21_V_per_m2": 0.89, "asymmetry": 0.52}, "H1": {"Vzz_1e21_V_per_m2": 2.21, "asymmetry": 0.05, "isotope": "2H", "quadrupole_coupling_size_MHz": 0.153, "highest_NQR_line_MHz": 0.117}, "H2": {"Vzz_1e21_V_per_m2": 2.61, "asymmetry": 0.08, "isotope": "2H", "quadrupole_coupling_size_MHz": 0.181, "highest_NQR_line_MHz": 0.139}, "H3": {"Vzz_1e21_V_per_m2": 2.7, "asymmetry": 0.05, "isotope": "2H", "quadrupole_coupling_size_MHz": 0.187, "highest_NQR_line_MHz": 0.142}, "H4": {"Vzz_1e21_V_per_m2": 2.69, "asymmetry": 0.03, "isotope": "2H", "quadrupole_coupling_size_MHz": 0.186, "highest_NQR_line_MHz": 0.141}, "H5": {"Vzz_1e21_V_per_m2": 2.66, "asymmetry": 0.09, "isotope": "2H", "quadrupole_coupling_size_MHz": 0.184, "highest_NQR_line_MHz": 0.142}, "H6": {"Vzz_1e21_V_per_m2": 3.32, "asymmetry": 0.16, "isotope": "2H", "quadrupole_coupling_size_MHz": 0.229, "highest_NQR_line_MHz": 0.181}, "H7": {"Vzz_1e21_V_per_m2": 2.45, "asymmetry": 0.06, "isotope": "2H", "quadrupole_coupling_size_MHz": 0.169, "highest_NQR_line_MHz": 0.13}, "H8": {"Vzz_1e21_V_per_m2": 2.52, "asymmetry": 0.04, "isotope": "2H", "quadrupole_coupling_size_MHz": 0.174, "highest_NQR_line_MHz": 0.132}, "H9": {"Vzz_1e21_V_per_m2": 2.64, "asymmetry": 0.08, "isotope": "2H", "quadrupole_coupling_size_MHz": 0.182, "highest_NQR_line_MHz": 0.14}, "O1": {"Vzz_1e21_V_per_m2": -12.0, "asymmetry": 0.67, "isotope": "17O", "quadrupole_coupling_size_MHz": 7.44, "highest_NQR_line_MHz": 2.08}, "O2": {"Vzz_1e21_V_per_m2": -13.5, "asymmetry": 0.35, "isotope": "17O", "quadrupole_coupling_size_MHz": 8.38, "highest_NQR_line_MHz": 2.46}, "O3": {"Vzz_1e21_V_per_m2": -15.9, "asymmetry": 0.96, "isotope": "17O", "quadrupole_coupling_size_MHz": 9.85, "highest_NQR_line_MHz": 2.62}, "N": {"Vzz_1e21_V_per_m2": 2.88, "asymmetry": 0.21, "Vzz_axis": "towards a neighbouring C", "isotope": "14N", "quadrupole_coupling_size_MHz": 1.42, "highest_NQR_line_MHz": 1.14}}}, "structure": {"cell": {"a": 5.376, "b": 9.114, "c": 11.298}, "sites": [["C", "4a", 0.1175, 0.1371, 0.2499], ["C", "4a", 0.1318, 0.5494, 0.4874], ["C", "4a", 0.1628, 0.6266, 0.2703], ["C", "4a", 0.2267, 0.6619, 0.3991], ["H", "4a", 0.0168, 0.2641, 0.7097], ["H", "4a", 0.0691, 0.0322, 0.0225], ["H", "4a", 0.0705, 0.3329, 0.9063], ["H", "4a", 0.1518, 0.7705, 0.421], ["H", "4a", 0.1649, 0.5898, 0.5771], ["H", "4a", 0.2181, 0.3641, 0.4034], ["H", "4a", 0.2252, 0.8386, 0.2043], ["H", "4a", 0.2297, 0.3003, 0.6048], ["H", "4a", 0.2277, 0.5169, 0.2478], ["O", "4a", 0.2018, 0.2632, 0.276], ["O", "4a", 0.2481, 0.026, 0.2342], ["O", "4a", 0.2615, 0.413, 0.478], ["N", "4a", 0.208, 0.2673, 0.6921]], "relaxed_in": "r²SCAN+rVV10", "starting_structure": "a measured one from the Crystallography Open Database"}, "ground_state": {"method": "r²SCAN+rVV10", "program": "dft", "energy_above_hull_meV_per_atom": 117, "magnetic_order": "none"}, "notes_on_the_results": {"notes": ["By Löwdin's projections, N's p orbital along the axis of Vzz holds 1.26 electrons, and the two across it 1.42 each on average. These counts move charge from anions to cations, so they compare only between sites with like neighbours, and to about 0.03 electron. In our tests an imbalance of under 0.2 electron followed the gradient poorly.", "Where the asymmetry is near 1, Vzz's sign and axis say little."]}, "run_times": {"this_property": ["r²SCAN+rVV10 single point with electric field gradients (68 atoms, 72 k-points): 27 s on 16 vCPUs (Intel Xeon).", "r²SCAN+rVV10 single point (68 atoms, 72 k-points): 33 s on 16 vCPUs (AMD EPYC).", "Together these used 16 vCPU-minutes."]}}